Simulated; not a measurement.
{"formula": "La2YScP4", "space_group": "P2/m", "property": "orbital make-up of the electronic states", "method": {"name": "r²SCAN, with Löwdin's projections of the states", "program": "our DFT code", "known_error": "In our tests on 61 crystals, our DFT code and VASP agreed within 0.05 eV on a centre and 1 point on a share nine times in ten, but another choice of orbitals often changes a share by 10 to 60% of itself, and typically moves a centre by 0.1 eV, or by 0.3 for an early metal's d and 0.7 for a metal's p."}, "notes": ["Our DFT code projects the states on free atoms' orbitals, made orthogonal by Löwdin's method, and our own script averages over energy, so counts and shares are approximate.", "A shell's centre is the mean energy of the middle 80% of its filled states, over all its element's atoms, and its marks are the means around their 10% and 90% points. Its count includes its share of the bonds, so a formally empty shell has one too.", "Energies are from the Fermi level, and states are counted down to −12 eV, or −17 for La 5d, Y 4d, Sc 3d and P 3p. A shell may have gaps between its marks, so its centre is a mean and needn't be a level. Weight in a distant band can pull a mark far out, and the centre too.", "Densities of states are of both spins, and are converged to about 5%, except beside narrow peaks and in dips. Those at the Fermi level are averaged over about 0.1 eV, so beside a steep edge they take in its tail.", "The rest of the states lies in shells that aren't named, such as most elements' outer s, or in no orbital, as between the atoms. Most metals' empty p shells aren't projected on, so their neighbours' counts and shares take in part of that weight.", "The d shells of La, Y and Sc are wide enough to take in part of the neighbours' states, so their weight in the filled states and at the Fermi level can be too high.", "The f shell of La is empty in the free atom, so its count is mixed in from other states, and its weight in the filled states and at the Fermi level depends much on the projection."], "values": {"filled_shells": {"La 5d": {"electrons_per_atom": 2.0, "centre_eV": null, "lower_mark_eV": null, "upper_mark_eV": -1.0}, "La 4f": {"electrons_per_atom": 0.2, "centre_eV": -1.41, "lower_mark_eV": -4.7, "upper_mark_eV": -0.5}, "Y 4d": {"electrons_per_atom": 1.9, "centre_eV": null, "lower_mark_eV": null, "upper_mark_eV": -1.0}, "Sc 3d": {"electrons_per_atom": 1.6, "centre_eV": null, "lower_mark_eV": null, "upper_mark_eV": -1.0}, "P 3p": {"electrons_per_atom": 4.0, "centre_eV": -1.89, "lower_mark_eV": -3.2, "upper_mark_eV": -0.9}}, "states_at_the_fermi_level_per_eV_per_atom": 0.068, "mean_states_per_eV_per_atom_in_ranges_from_the_fermi_level": {"−1.5 to 0 eV": 0.69, "−0.3 to 0 eV": 0.071, "0 to 0.3 eV": 0.06, "0 to 1.5 eV": 0.2}, "shares_at_the_fermi_level_percent": {"P 3p": 46, "La 5d": 25, "Y 4d": 10, "Sc 3d": 10, "La 4f": 7, "the rest": 3}, "states_at_the_fermi_level_per_eV_per_atom_of_its_element": {"La 5d": 0.068, "La 4f": 0.018, "Y 4d": 0.053, "Sc 3d": 0.052, "P 3p": 0.063}}, "structure": {"cell": {"a": 7.088, "b": 4.101, "c": 7.096, "beta": 109.5}, "sites": [["La", "1a", 0, 0, 0], ["La", "1f", 0, 0.5, 0.5], ["Y", "1e", 0.5, 0.5, 0], ["Sc", "1g", 0.5, 0, 0.5], ["P", "2m", 0.2691, 0, 0.7499], ["P", "2n", 0.2734, 0.5, 0.2641]], "relaxed_in": "r²SCAN", "starting_structure": "a calculated one from the Alexandria database"}, "ground_state": {"method": "r²SCAN", "program": "our DFT code", "energy_above_hull_meV_per_atom": 55, "magnetic_order": "none"}, "notes_on_the_results": {"notes": ["Part of La 5d lies far down, among the s bands, which pull its lower mark down to −9.2 eV, and can pull its centre too, which comes out at −2.71 eV, so neither is given as a value.", "Part of Y 4d lies far down, among the s bands, which pull its lower mark down to −9.2 eV, and can pull its centre too, which comes out at −2.66 eV, so neither is given as a value.", "Part of Sc 3d lies far down, among the s bands, which pull its lower mark down to −6.3 eV, and can pull its centre too, which comes out at −1.86 eV, so neither is given as a value.", "Within 1.5 eV of the Fermi level the density of states, per eV and atom and averaged over about 0.1 eV, is highest (1.52) at −1.35 eV. It stays above half of that from −2.33 to −0.83 eV, which reaches beyond those 1.5 eV. Within 1.5 eV of the Fermi level it is lowest (0.048) at +0.05 eV."]}, "run_times": {"this_property": ["Our DFT code, r²SCAN single point with density of states (8 atoms, 324 k-points, 1,600-point k-mesh for the density of states): 33 s on 16 vCPUs (AMD EPYC)."]}}